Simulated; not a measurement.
{"formula": "ZnSO4", "space_group": "F-43m", "property": "infrared spectrum", "method": {"name": "r²SCAN, from the harmonic vibrations at Γ and the Born charges", "program": "dft", "known_error": "In our tests of r²SCAN on 200 measured infrared and Raman lines of 41 crystals, half of the frequencies were within 1.6% and nine in ten within 7%, soft ones worst, but no intensity was compared with a measurement."}, "notes": ["Only a few kinds of bond are examined in naming a mode's motion, so it may also stretch others.", "The lines are at their harmonic, transverse frequencies, and a negative one is imaginary. Stability away from Γ wasn't calculated. Intensities are areas, averaged over directions and for a mole of the formula as it's written. A relative one has the largest as 100, and is null where symmetry forbids the line. Only the main shares of the kinetic energy are given.", "The remaining notes are on the crystal's structure and ground state.", "A real form can lie above another if it is made at high pressure or temperature. DFT can also misrank two forms, as r²SCAN puts rutile above anatase, and hcp Co above bcc.", "The gap in r²SCAN is typically 20 to 30% too narrow, by our tests."], "caution": "Some of these results are doubtful; see the notes after them.", "structure": {"cell": {"a": 7.789}, "sites": [["Zn", "4a", 0, 0, 0], ["S", "4c", 0.25, 0.25, 0.25], ["O", "16e", 0.1414, 0.1414, 0.1414]], "relaxed_in": "r²SCAN", "starting_structure": "a calculated one from the Materials Project"}, "values": {"infrared_active_lines": 3, "strongest_line_cm-1": null, "as_calculated_for_the_unstable_structure": {"strongest_line_cm-1": 1172, "its_intensity_km_per_mol": 3591, "total_intensity_km_per_mol": 4163, "highest_polar_longitudinal_frequency_cm-1": 1280, "lines": [{"frequency_cm-1": -123, "symmetry": "T1", "relative_intensity": null, "raman_active": false, "kinetic_energy": "O 100%", "motion": "turns SO₄ groups"}, {"frequency_cm-1": 231, "symmetry": "T2", "relative_intensity": 14, "raman_active": true, "kinetic_energy": "Zn 55%, O 40%"}, {"frequency_cm-1": 392, "symmetry": "E", "relative_intensity": null, "raman_active": true, "kinetic_energy": "O 100%", "motion": "bends SO₄ groups"}, {"frequency_cm-1": 609, "symmetry": "T2", "relative_intensity": 2, "raman_active": true, "kinetic_energy": "O 60%, S 36%", "motion": "bends SO₄ groups"}, {"frequency_cm-1": 1135, "symmetry": "A1", "relative_intensity": null, "raman_active": true, "kinetic_energy": "O 100%", "motion": "stretches S–O symmetrically"}, {"frequency_cm-1": 1172, "symmetry": "T2", "relative_intensity": 100, "raman_active": true, "kinetic_energy": "O 61%, S 39%", "motion": "stretches S–O antisymmetrically"}]}}, "ground_state": {"method": "r²SCAN", "program": "dft", "energy_above_hull_meV_per_atom": 97, "magnetic_order": "none"}, "notes_on_the_results": {"notes": ["By symmetry, the optical modes are A1 + E, seen in Raman spectra alone; 3T2, seen in both Raman and infrared spectra; and T1, seen in neither.", "No line or strength counts as a value, since the structure is unstable.", "The Born charges, as means over directions and each element's atoms, are 2.34 for Zn, 3.88 for S and −1.56 for O. A line's dipole needn't follow from the mean Born charges, since their principal values run from −3.01 to −0.83 for O. A flat surface's strongest phonon polariton, at which the permittivity is −1, lies at 1245 cm⁻¹.", "An imaginary frequency means that in r²SCAN the crystal would distort along that vibration. Moving the atoms along the vibration at 123i cm⁻¹ would lower the space group to I-4, R3 or Cm, or further, depending on how its components are combined.", "The remaining notes are on the crystal's structure and ground state.", "The crystal lies 97 meV per atom above another structure of this formula, one built by analogy with a form of MgSO₄, in space group Cmcm.", "Another structure of this formula, a measured one (COD 9009831) in space group Pnma, lies 94 meV per atom below the crystal."]}, "run_times": {"this_property": ["r²SCAN DFPT Γ-point phonons, permittivity and Born charges with their ground state (6 atoms, 4×4×4 k-mesh, further k-points of its own for the field's response): 24 s on 4 vCPUs (AMD EPYC)."]}}